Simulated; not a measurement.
{"formula": "La2MnVO6", "space_group": "P2_1/c", "property": "band gap and magnetic moments under pressure", "method": {"name": "r²SCAN+U (U = 1.7 eV on Mn and 1 eV on V), from cells of slightly less and more volume with the shape and atoms relaxed, at 0 K", "program": "dft", "known_error": "In our tests of r²SCAN on nine mostly stiff crystals without moments, the gap's dE/d ln V was on average 1.0 eV from the measured one and its dE/dP 7 meV per GPa, though a soft crystal's error per GPa can be many times that, and those tests say nothing of a magnet's slopes."}, "notes": ["The remaining notes are on the crystal's structure and ground state.", "In our tests on oxides, the gap in r²SCAN with a U missed measured ones by 0.5 eV on average, and was about as often too wide as too narrow.", "r²SCAN+U can choose the wrong magnetic order, or give one to a crystal that really has none."], "caution": "Some of these results are doubtful; see the notes after them.", "structure": {"cell": {"a": 5.587, "b": 5.614, "c": 9.729, "beta": 125.02}, "sites": [["La", "4e", 0.256, 0.0417, 0.7486], ["Mn", "2a", 0, 0, 0], ["V", "2d", 0.5, 0, 0.5], ["O", "4e", 0.1749, 0.0206, 0.2599], ["O", "4e", 0.2614, 0.6968, 0.0437], ["O", "4e", 0.3537, 0.2246, 0.0467]], "relaxed_in": "r²SCAN+U (U = 1.7 eV on Mn and 1 eV on V)", "starting_structure": "a calculated one from the Materials Project"}, "values": {"gap_slope_with_pressure_meV_per_GPa": null, "gap_slope_with_log_volume_eV": null, "least_direct_gap_slope_with_log_volume_eV": null, "log_moment_slope_with_log_volume": 0.06, "hydrostatic_bulk_modulus_GPa": 152}, "ground_state": {"method": "r²SCAN+U", "program": "dft", "energy_above_hull_meV_per_atom": 0, "band_gap_eV": 0.71, "magnetic_order": "ferromagnetic", "kind_of_order_is_decided_in_this_method": false}, "notes_on_the_results": {"notes": ["With 2% less and more volume (steps of 0.02 in ln V), and the shape and atoms relaxed, in the same magnetic order, the pressure changes by +3.20 and −2.89 GPa, which is a bulk modulus of 152 GPa. Each 1% of volume changes a by 0.20%, b by 0.45% and c by 0.34%, and the angles too.", "The r²SCAN+U gap changes by −79 meV when squeezed and by +91 meV when stretched. Those make no single slope. The squeezed side alone gives a dE/d ln V of 3.96 eV and the stretched side 4.55, and neither counts as a result.", "The least direct gap changes by −79 meV when squeezed and by +91 meV when stretched. Those make no single slope. The squeezed side alone gives a dE/d ln V of 3.96 eV and the stretched side 4.55, and neither counts as a result.", "The integral of the spin density's size, which is 0.61 μB per atom, changes by −0.10% when squeezed and by +0.12% when stretched, so d ln m/d ln V is 0.06. The net moment doesn't change.", "Its elastic constants didn't settle whether the structure is mechanically stable, and these results are for it with its symmetry kept.", "The remaining notes are on the crystal's structure and ground state.", "The magnetic order is undecided, since the lowest states are too close to rank with confidence.", "The gap depends on the order: in r²SCAN+U and on the same k-points, another state, with opposed spins and no net moment, has a gap that is 0.09 eV wider."]}, "run_times": {"this_property": ["r²SCAN+U relaxation in a fixed cell, 9 runs (20 atoms, 150 k-points, spin-polarised): from 38 s (2 steps) to 1.7 min (6 steps) on 16 vCPUs (AMD EPYC), summing to 9.5 min.", "r²SCAN+U single point with band energies, 3 runs (20 atoms, 150 k-points, spin-polarised): from 31 s (bands at 52 k-points) to 33 s (bands at 60 k-points) on 16 vCPUs (AMD EPYC), summing to 96 s.", "Together these used 3.0 vCPU-hours."]}}